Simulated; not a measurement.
{"formula": "LaMgGeH", "space_group": "P4/nmm", "property": "electric field gradients and quadrupole couplings", "method": {"name": "r²SCAN", "program": "dft", "known_error": "These runs use's own PAW data, which differ from the ground state's."}, "notes": ["The gradients are for atoms at rest. Vzz is the tensor's principal value of largest size. A coupling is the size of eQVzz/h, for the isotope's tabulated quadrupole moment Q (Stone, IAEA, INDC(NDS)-0833, 2021).", "Our tests had no ²H."], "caution": "Some of these results are doubtful; see the notes after them.", "structure": {"origin_choice": 2, "cell": {"a": 4.326, "c": 8.122}, "sites": [["La", "2c", 0.25, 0.25, 0.357], ["Mg", "2a", 0.75, 0.25, 0], ["Ge", "2c", 0.25, 0.25, 0.7897], ["H", "2b", 0.75, 0.25, 0.5]], "relaxed_in": "r²SCAN", "starting_structure": "a calculated one from the Alexandria database"}, "values": {"sites": {"La": {"Vzz_1e21_V_per_m2": 7.49, "asymmetry": 0.0, "Vzz_axis": "along c", "isotope": "139La", "quadrupole_coupling_size_MHz": 37.3, "highest_NQR_line_MHz": 8.0}, "Mg": {"Vzz_1e21_V_per_m2": -0.3, "asymmetry": 0.0, "isotope": "25Mg", "quadrupole_coupling_size_MHz": 1.42, "highest_NQR_line_MHz": 0.426}, "Ge": {"Vzz_1e21_V_per_m2": 4.83, "asymmetry": 0.0, "isotope": "73Ge", "quadrupole_coupling_size_MHz": 22.9, "highest_NQR_line_MHz": 3.81}, "H": {"Vzz_1e21_V_per_m2": -0.15, "asymmetry": 0.0, "isotope": "2H", "quadrupole_coupling_size_MHz": 0.01, "highest_NQR_line_MHz": 0.008}}}, "ground_state": {"method": "r²SCAN", "program": "dft", "energy_above_hull_meV_per_atom": 0, "magnetic_order": "none"}, "notes_on_the_results": {"notes": ["At Mg, Ge and H, a coarser mesh of k-points may change the gradient by up to a quarter, or by 0.04 × 10²¹ V/m² where it is small.", "The remaining notes are on the crystal's structure and ground state.", "The ground state's bands, in r²SCAN, touch or overlap only slightly, and that functional can close a real gap."]}, "run_times": {"this_property": ["r²SCAN single point with electric field gradients (8 atoms, 2,560 k-points): 40 s on 4 vCPUs (Intel Xeon).", "r²SCAN single point with electric field gradients on a coarser k-mesh as a check (8 atoms, 1,210 k-points): 16 s on 4 vCPUs (Intel Xeon).", "Together these used 3.7 vCPU-minutes."]}}